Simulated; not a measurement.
{"formula": "Sr2Ga5Al3", "space_group": "P-4m2", "property": "orbital make-up of the electronic states", "method": {"name": "r²SCAN, with Löwdin's projections of the states", "program": "our DFT code", "known_error": "In our tests on 61 crystals, our DFT code and VASP agreed within 0.05 eV on a centre and 1 point on a share nine times in ten, but another choice of orbitals often changes a share by 10 to 60% of itself, and typically moves a centre by 0.1 eV, or by 0.3 for an early metal's d and 0.7 for a metal's p."}, "notes": ["Our DFT code projects the states on free atoms' orbitals, made orthogonal by Löwdin's method, and our own script averages over energy, so counts and shares are approximate.", "A shell's centre is the mean energy of the middle 80% of its filled states, over all its element's atoms, and its marks are the means around their 10% and 90% points. Its count includes its share of the bonds, so a formally empty shell has one too.", "Energies are from the Fermi level, and states are counted down to −17 eV. A shell may have gaps between its marks, so its centre is a mean and needn't be a level. Weight in a distant band can pull a mark far out, and the centre too.", "Densities of states are of both spins, and are converged to about 5%, except beside narrow peaks and in dips. Those at the Fermi level are averaged over about 0.1 eV, so beside a steep edge they take in its tail.", "The rest of the states lies in shells that aren't named, such as most elements' outer s, or in no orbital, as between the atoms. Most metals' empty p shells aren't projected on, so their neighbours' counts and shares take in part of that weight.", "The empty d shell of Sr is projected on for the shares, and not for the counts.", "The d shell of Sr is wide enough to take in part of the neighbours' states, so its weight at the Fermi level can be too high."], "values": {"filled_shells": {"Ga 4s": {"electrons_per_atom": 1.1, "centre_eV": -6.6, "lower_mark_eV": -9.8, "upper_mark_eV": -2.2}, "Ga 4p": {"electrons_per_atom": 2.3, "centre_eV": -3.35, "lower_mark_eV": -7.9, "upper_mark_eV": -0.8}, "Al 3p": {"electrons_per_atom": 2.3, "centre_eV": -3.21, "lower_mark_eV": -7.5, "upper_mark_eV": -0.8}}, "states_at_the_fermi_level_per_eV_per_atom": 0.2, "mean_states_per_eV_per_atom_in_ranges_from_the_fermi_level": {"−1.5 to 0 eV": 0.32, "−0.3 to 0 eV": 0.21, "0 to 0.3 eV": 0.18, "0 to 1.5 eV": 0.36}, "shares_at_the_fermi_level_percent": {"Ga 4p": 43, "Al 3p": 25, "Sr 4d": 14, "Ga 4s": 11, "the rest": 8}, "states_at_the_fermi_level_per_eV_per_atom_of_its_element": {"Sr 4d": 0.14, "Ga 4s": 0.043, "Ga 4p": 0.17, "Al 3p": 0.16}}, "structure": {"cell": {"a": 4.445, "c": 10.841}, "sites": [["Sr", "2g", 0, 0.5, 0.244], ["Ga", "1a", 0, 0, 0], ["Ga", "1b", 0.5, 0.5, 0], ["Ga", "1c", 0.5, 0.5, 0.5], ["Ga", "2g", 0, 0.5, 0.8697], ["Al", "1d", 0, 0, 0.5], ["Al", "2g", 0, 0.5, 0.6347]], "relaxed_in": "r²SCAN", "starting_structure": "a calculated one from the Alexandria database"}, "ground_state": {"method": "r²SCAN", "program": "our DFT code", "energy_above_hull_meV_per_atom": 48, "magnetic_order": "none"}, "notes_on_the_results": {"notes": ["Within 1.5 eV of the Fermi level the density of states, per eV and atom and averaged over about 0.1 eV, is highest (0.62) at +1.10 eV. Within 1.5 eV of the Fermi level it is lowest (0.17) at +0.05 eV.", "The remaining notes are on the crystal's structure and ground state.", "Another structure of this formula, one from Alexandria in space group Ibam, lies 22 meV per atom below the crystal."]}, "run_times": {"this_property": ["Our DFT code, r²SCAN single point with density of states, 2 runs (10 atoms, 256 k-points, 1,350-point k-mesh for the density of states): 19 to 22 s each on 16 vCPUs (AMD EPYC).", "Of these, the runs added for the analysis of the shells (methods run: r²SCAN) used 5.1 vCPU-minutes.", "Of these, the runs added for the analysis of the Fermi level (methods run: r²SCAN) used 5.9 vCPU-minutes.", "A calculation may also rest on runs that weren't added for it."]}}